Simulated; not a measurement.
{"material": "amorphous SiO₂/largely crystalline HfO₂ with an oxide layer of 75% Sr and 25% Y", "family": "dipole layers between amorphous silica and largely crystalline hafnia", "design": {"dopant": "Y", "codopant": "Sr", "share": 75}, "added_cations_1e14_per_cm2": {"Sr": 5.44, "Y": 1.81}, "method": "Learned potentials made this structure. NEP89 quenched the two films, and PET-MAD relaxed them, and then, with every mass set to 25 u, melted the middle of the stack at 5000 K, held it at 3200 K for 4.5 ps, cooled it to 1400 K in 9 ps and then to 100 K, and relaxed it. r²SCAN at 500 eV (PAW, Γ point, dipole correction) then relaxed it for up to 12 steps, towards 0.12 eV/Å. Atoms tagged 0 stayed where the potentials put them, and those tagged 2 moved as one body. The undoped stacks' and crystalline oxides' values were calculated beforehand in the DFT code, with the same PAW files. A threshold shift is the vacuum step of a blank, which is the same stack with a layer of HfO₂, less this stack's.", "check_against_measurements": "This method missed its check: for six elements, differences between mean shifts were 0.32 V off, where 0.25 was allowed and predicting no change gives 0.44. That supports a large change's direction, and not its size. The other quantities are unchecked. Measured with Sr alone, in other stacks: the most negative of five caps of unknown dose (Kirsch et al., Applied Physics Letters, 2008), whose shifts were 0.25 to 0.6 V in size (Sivasubramani et al., VLSI Symposium 2007). Measured with Y alone, in other stacks: −0.14 V for 0.1 nm of its oxide, and −0.22 V for 0.7 nm (Zheng et al., IEEE Transactions on Electron Devices, 2022).", "limits": "There is no silicon channel, gate metal or fixed charge, and the layer was put at the interface by hand. The potentials have no explicit long-range electrostatics. PET-MAD's energies favour large dipoles more than r²SCAN's do, so it probably exaggerates differences between layers. The slab's free faces can set its gap. The melt's height is fixed by an assumed volume for each oxide, which the added thickness mostly repeats.", "note": "This is one small glass. Its step scatters from glass to glass by 0.6 to 1.2 V, depending on the layer, so only the mean of many is a prediction. A state's shares are as the DFT code divides it among the atoms, and another division would give other shares.", "zero_of_the_shifts": "The blank only adds HfO₂ to HfO₂, which should shift nothing, yet its vacuum step lies 0.26 ± 0.05 V from that of the stack with no layer, for an unknown cause. So the zero of these shifts is unsure by about that much, and those from the blank were mostly more negative than the measured ones.", "threshold_shift_of_all_cells_V": {"mean": -1.021, "standard_error": 0.069, "cells": 126, "mean_from_the_stack_with_no_layer": -0.76}, "r2SCAN": {"vacuum_step_hafnia_less_silica_eV": -0.399, "slab_gap_eV": 4.192, "highest_filled_state_shares": {"O": 0.95, "Si": 0.03, "Hf": 0.0, "Sr": 0.01, "Y": 0.01}, "lowest_empty_state_shares": {"O": 0.59, "Si": 0.08, "Hf": 0.18, "Sr": 0.1, "Y": 0.05}, "threshold_shift_V": -1.507, "largest_force_left_eV_per_angstrom": 0.104, "dopants": {"Sr": {"effective_coordination_number": 5.22, "oxygen_bond_angstrom": 2.521, "share_of_its_oxygens_on_Si": 0.54, "share_of_its_oxygens_on_Hf": 0.58}, "Y": {"effective_coordination_number": 5.14, "oxygen_bond_angstrom": 2.217, "share_of_its_oxygens_on_Si": 0.36, "share_of_its_oxygens_on_Hf": 0.64}}, "Si_O_Si_bridges": 40, "oxygens_on_one_Si": 15, "O_O_bonds": 0}, "structure_from_the_learned_potentials": {"cell_angstrom": [10.5, 10.5, 29.0], "elements": "O O O O O Si O Si O O O O Si O Si O Si O Si O O O O Si O Si Si Si O Si O O O Si O Si Si O Si Si O O Si O O Si O Si O O O O O O O Si Si O O O O Si O O O O O O Si O O Si O Hf O O O O Hf Hf O O Hf O O Hf O O Hf O Hf O O O O O Hf O Hf O O O O O O O Hf O O O Hf Hf Hf O O Hf O Hf Hf O O O Hf Hf Hf O O O O O O Hf Hf Hf O O Hf O O O O O O Hf Sr O Sr Sr Sr O O Sr O O Y Y O O O O Sr", "tags": "00010111010101100110000000010110111000000010110111001100010111111011110112222121121122112121222212112222122121122112121222111122211211121111121211111111111111111", "positions_angstrom": [[1.98, 3.914, 7.848], [7.871, 2.614, 7.966], [5.545, 5.747, 6.47], [5.175, 8.127, 10.311], [4.013, 0.08, 5.89], [1.133, 4.376, 13.199], [3.526, 4.528, 10.444], [2.339, 5.537, 10.623], [9.98, 6.447, 5.089], [8.27, 6.682, 10.936], [4.756, 4.007, 8.238], [7.778, 4.744, 12.589], [0.583, 4.335, 8.578], [6.389, 0.599, 11.673], [3.646, 8.211, 10.786], [0.914, 9.46, 8.828], [7.845, 2.907, 6.351], [1.996, 5.678, 12.293], [2.049, 0.039, 9.45], [8.814, 4.104, 5.83], [8.344, 1.584, 5.516], [6.611, 7.559, 8.148], [1.002, 4.284, 5.435], [5.262, 9.753, 6.506], [1.362, 9.98, 6.314], [8.335, 0.04, 6.038], [10.143, 5.045, 5.929], [7.68, 0.129, 10.799], [5.351, 8.254, 5.883], [7.645, 5.227, 11.031], [1.012, 3.175, 12.204], [2.798, 0.661, 8.142], [8.275, 6.108, 14.88], [10.321, 0.161, 15.672], [2.122, 4.056, 14.434], [9.176, 7.733, 5.727], [5.084, 4.227, 6.668], [10.095, 8.07, 7.024], [2.203, 3.553, 6.26], [0.196, 9.522, 7.379], [6.27, 3.27, 6.1], [4.989, 9.603, 8.093], [5.256, 1.79, 12.093], [9.394, 0.018, 7.293], [8.458, 4.114, 10.131], [4.99, 4.037, 9.888], [2.123, 1.965, 5.955], [2.111, 7.292, 13.041], [0.086, 0.697, 14.162], [6.109, 5.1, 10.401], [6.756, 10.362, 6.378], [8.835, 9.25, 5.109], [2.694, 7.036, 10.132], [10.079, 9.054, 15.705], [10.26, 2.956, 8.751], [2.582, 0.539, 6.543], [6.294, 7.138, 6.6], [3.06, 9.608, 10.3], [7.734, 7.048, 5.919], [3.459, 7.953, 12.379], [8.451, 1.463, 10.228], [8.666, 4.831, 13.98], [8.47, 3.449, 14.757], [2.414, 6.979, 14.588], [1.266, 0.94, 10.464], [10.331, 5.324, 7.531], [5.256, 2.634, 10.631], [0.93, 5.169, 9.926], [8.74, 2.761, 9.322], [10.266, 5.125, 13.564], [3.7, 4.014, 5.852], [6.0, 8.75, 9.066], [8.892, 0.78, 16.352], [1.795, 7.409, 22.384], [5.292, 0.726, 23.911], [0.044, 1.04, 22.085], [5.291, 3.533, 23.849], [8.779, 2.398, 20.216], [8.795, 2.159, 22.379], [8.846, 1.474, 18.366], [6.851, 8.064, 17.718], [1.792, 0.726, 23.906], [3.556, 3.739, 19.71], [5.313, 10.135, 19.84], [5.296, 8.786, 23.858], [5.296, 7.41, 22.388], [1.662, 4.894, 19.93], [1.805, 2.36, 20.229], [3.545, 10.075, 23.483], [1.854, 7.644, 20.316], [0.046, 10.077, 23.481], [6.973, 5.006, 17.797], [3.544, 1.041, 22.091], [8.795, 5.974, 23.909], [5.29, 5.973, 23.911], [7.048, 8.818, 21.906], [2.777, 5.311, 15.818], [0.044, 6.293, 22.089], [1.735, 1.08, 18.557], [10.271, 0.167, 18.933], [1.793, 5.973, 23.904], [3.544, 6.293, 22.089], [1.791, 3.534, 23.844], [7.044, 6.294, 22.096], [6.959, 2.419, 18.179], [3.538, 3.563, 21.894], [0.042, 4.822, 23.474], [5.3, 7.622, 20.147], [0.044, 8.814, 21.903], [8.78, 8.014, 20.203], [10.49, 3.738, 19.855], [3.54, 4.823, 23.475], [5.293, 2.159, 22.382], [1.131, 5.909, 16.803], [3.279, 5.006, 17.959], [7.046, 10.076, 23.487], [0.089, 2.627, 18.185], [1.793, 2.158, 22.375], [6.949, 8.79, 19.73], [1.798, 8.784, 23.853], [8.793, 3.535, 23.848], [0.039, 3.564, 21.89], [1.839, 6.398, 18.633], [3.577, 9.004, 19.731], [0.14, 8.936, 19.835], [7.664, 10.354, 18.662], [7.042, 3.567, 21.896], [7.044, 1.044, 22.098], [8.796, 8.786, 23.861], [7.376, 9.59, 14.649], [3.422, 10.354, 18.122], [7.042, 4.824, 23.48], [7.051, 3.956, 19.54], [5.15, 1.12, 18.485], [0.363, 7.811, 18.246], [8.799, 0.727, 23.908], [7.284, 9.768, 16.528], [5.221, 2.395, 20.195], [5.242, 4.893, 19.754], [3.503, 2.351, 18.212], [8.96, 4.913, 19.491], [3.553, 8.817, 21.901], [8.73, 9.845, 11.716], [8.796, 7.412, 22.389], [6.243, 3.613, 15.651], [7.23, 9.668, 9.555], [8.991, 6.336, 17.232], [8.078, 1.298, 13.633], [1.996, 8.755, 16.346], [3.36, 7.671, 18.14], [4.712, 5.55, 15.877], [8.922, 8.127, 13.63], [1.881, 10.128, 20.02], [5.799, 0.498, 16.672], [5.263, 6.282, 17.962], [1.665, 1.197, 12.528], [5.901, 2.484, 13.383], [1.13, 0.514, 16.61], [3.771, 1.228, 12.365], [0.793, 8.046, 12.597], [9.984, 8.093, 10.439]]}, "structure_after_r2SCAN": {"cell_angstrom": [10.5, 10.5, 29.0], "elements": "O O O O O Si O Si O O O O Si O Si O Si O Si O O O O Si O Si Si Si O Si O O O Si O Si Si O Si Si O O Si O O Si O Si O O O O O O O Si Si O O O O Si O O O O O O Si O O Si O Hf O O O O Hf Hf O O Hf O O Hf O O Hf O Hf O O O O O Hf O Hf O O O O O O O Hf O O O Hf Hf Hf O O Hf O Hf Hf O O O Hf Hf Hf O O O O O O Hf Hf Hf O O Hf O O O O O O Hf Sr O Sr Sr Sr O O Sr O O Y Y O O O O Sr", "tags": "00010111010101100110000000010110111000000010110111001100010111111011110112222121121122112121222212112222122121122112121222111122211211121111121211111111111111111", "positions_angstrom": [[1.98, 3.914, 7.848], [7.871, 2.614, 7.966], [5.545, 5.747, 6.47], [5.223, 8.193, 10.337], [4.013, 0.08, 5.89], [1.077, 4.495, 13.1], [3.492, 4.508, 10.453], [2.349, 5.577, 10.586], [9.98, 6.447, 5.089], [8.166, 6.752, 10.875], [4.756, 4.007, 8.238], [7.741, 4.77, 12.514], [0.583, 4.335, 8.578], [6.356, 0.603, 11.61], [3.677, 8.242, 10.764], [0.914, 9.46, 8.828], [7.845, 2.907, 6.351], [1.967, 5.786, 12.232], [2.045, 0.045, 9.442], [8.814, 4.104, 5.83], [8.344, 1.584, 5.516], [6.611, 7.559, 8.148], [1.002, 4.284, 5.435], [5.262, 9.753, 6.506], [1.362, 9.98, 6.314], [8.335, 0.04, 6.038], [10.143, 5.045, 5.929], [7.663, 0.17, 10.75], [5.351, 8.254, 5.883], [7.595, 5.28, 10.972], [1.0, 3.334, 12.055], [2.798, 0.661, 8.142], [8.214, 6.284, 14.723], [10.265, 0.405, 15.465], [2.018, 4.159, 14.361], [9.176, 7.733, 5.727], [5.084, 4.227, 6.668], [10.095, 8.07, 7.024], [2.203, 3.553, 6.26], [0.196, 9.522, 7.379], [6.27, 3.27, 6.1], [4.989, 9.603, 8.093], [5.226, 1.799, 12.018], [9.394, 0.018, 7.293], [8.448, 4.2, 10.059], [4.953, 4.038, 9.874], [2.123, 1.965, 5.955], [2.052, 7.402, 12.949], [0.014, 0.988, 13.968], [6.059, 5.109, 10.379], [6.756, 10.362, 6.378], [8.835, 9.25, 5.109], [2.799, 7.037, 10.065], [10.137, 9.295, 15.426], [10.26, 2.956, 8.751], [2.582, 0.539, 6.543], [6.294, 7.138, 6.6], [3.063, 9.623, 10.275], [7.734, 7.048, 5.919], [3.454, 7.997, 12.35], [8.418, 1.55, 10.261], [8.621, 4.971, 13.9], [8.421, 3.621, 14.727], [2.255, 7.123, 14.511], [1.257, 0.991, 10.404], [10.331, 5.324, 7.531], [5.222, 2.61, 10.548], [0.939, 5.237, 9.878], [8.73, 2.812, 9.315], [10.206, 5.246, 13.432], [3.7, 4.014, 5.852], [6.022, 8.77, 9.057], [8.828, 0.985, 16.135], [1.682, 7.76, 22.143], [5.18, 1.076, 23.67], [-0.068, 1.39, 21.844], [5.179, 3.884, 23.608], [8.675, 2.729, 19.965], [8.683, 2.509, 22.138], [8.752, 1.808, 18.113], [6.694, 8.402, 17.493], [1.68, 1.077, 23.666], [3.45, 4.072, 19.498], [5.204, 10.47, 19.623], [5.183, 9.137, 23.617], [5.183, 7.761, 22.147], [1.544, 5.232, 19.751], [1.696, 2.695, 19.986], [3.433, 10.425, 23.242], [1.738, 7.991, 20.084], [-0.066, 10.427, 23.24], [6.882, 5.333, 17.592], [3.431, 1.391, 21.85], [8.682, 6.324, 23.668], [5.177, 6.323, 23.67], [6.936, 9.169, 21.665], [2.629, 5.466, 15.725], [-0.068, 6.643, 21.848], [1.637, 1.409, 18.326], [10.145, 0.5, 18.715], [1.68, 6.323, 23.664], [3.431, 6.644, 21.848], [1.678, 3.884, 23.603], [6.931, 6.644, 21.855], [6.861, 2.752, 17.944], [3.425, 3.913, 21.653], [-0.071, 5.173, 23.233], [5.19, 7.958, 19.91], [-0.069, 9.164, 21.662], [8.671, 8.353, 19.944], [10.393, 4.062, 19.614], [3.428, 5.174, 23.234], [5.18, 2.509, 22.141], [0.954, 6.041, 16.707], [3.18, 5.341, 17.818], [6.933, 10.427, 23.246], [-0.009, 2.946, 17.936], [1.68, 2.508, 22.134], [6.83, 9.13, 19.5], [1.685, 9.135, 23.612], [8.68, 3.885, 23.607], [-0.073, 3.915, 21.65], [1.722, 6.724, 18.442], [3.476, 9.332, 19.495], [0.03, 9.269, 19.592], [7.527, 10.701, 18.426], [6.93, 3.918, 21.655], [6.932, 1.394, 21.857], [8.683, 9.136, 23.62], [7.327, 9.825, 14.479], [3.347, 10.682, 17.89], [6.93, 5.174, 23.239], [6.955, 4.279, 19.322], [5.051, 1.454, 18.265], [0.3, 8.168, 17.986], [8.686, 1.078, 23.668], [7.116, 10.103, 16.33], [5.117, 2.724, 19.957], [5.15, 5.216, 19.542], [3.405, 2.692, 17.972], [8.869, 5.247, 19.282], [3.44, 9.167, 21.66], [8.734, 9.881, 11.622], [8.683, 7.763, 22.148], [6.128, 3.806, 15.501], [7.252, 9.725, 9.477], [8.903, 6.64, 17.072], [8.076, 1.543, 13.466], [2.002, 9.076, 16.131], [3.259, 7.981, 17.914], [4.557, 5.72, 15.703], [8.869, 8.305, 13.538], [1.776, 10.46, 19.762], [5.688, 0.899, 16.41], [5.161, 6.587, 17.749], [1.64, 1.356, 12.439], [5.868, 2.577, 13.255], [1.052, 0.802, 16.4], [3.752, 1.234, 12.323], [0.771, 8.161, 12.426], [9.914, 8.104, 10.352]]}, "run_times": ["melt and quench of 2 cells with the learned potential PET-MAD, 64 runs (161 atoms): 2,506 to 7,075 s each on 4 vCPUs (AMD EPYC, Intel Xeon).", "r²SCAN relaxation, 128 runs (161 atoms): 135 to 1,122 s each on 16 vCPUs (AMD EPYC, Intel Xeon).", "HSE06 single point, 4 runs (161 atoms): 545 to 1,214 s each on 16 vCPUs (AMD EPYC, Intel Xeon)."]}